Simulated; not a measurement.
{"formula": "BaYSi4N7", "space_group": "P6_3mc", "property": "relaxed structure and formation energy", "method": {"name": "r²SCAN", "program": "dft", "known_error": "On compounds other than oxides and halides in our tests, it missed measured formation enthalpies by 0.06 eV per atom and volumes by 1.6% on average. Its competing phases and elements may have used any of our builds. Put on one zero, their energies agreed within 0.13 meV per atom in nine of ten, but about one magnetic run in fifty ended in another state."}, "notes": ["A learned potential took the relaxation's first steps, and DFT finished it. No distortion of lower symmetry was looked for, except any that an order of spins or orbitals brings, so the crystal may be unstable against one.", "The hull is built from a list of measured and predicted phases of these elements, in the same method. Most of those were relaxed by a learned potential and then loosely by DFT, which in a few left the potential's cell as it was.", "In our tests the cohesive energies of 22 transition metals missed by 0.4 eV per atom on average, and a compound carries its elements' errors in proportion.", "A label such as Si1 counts that element's sites, in the structure's order.", "The formation energy is relative to bcc Ba, hcp Y (ferromagnetic in r²SCAN, unlike the real metal; the moments lower that metal by about 40 meV per Y atom), diamond Si and N₂ molecules.", "Our list of phases has no other structure of this formula, so none was compared.", "The gap in r²SCAN is typically 20 to 30% too narrow, by our tests."], "values": {"formation_energy_eV_per_atom": -1.473, "energy_above_hull_meV_per_atom": 0, "cohesive_energy_eV_per_atom": 5.96, "band_gap_eV": 3.45, "gap_is_direct": false, "least_direct_gap_eV": 3.61, "density_g_per_cm3": 4.62, "volume_Å3_per_atom": 12.07, "magnetic_order": "none", "dimensions_of_bonding": 3, "is_polar": true, "nearest_neighbours_Å": {"Si–N": 1.7, "Y–N": 2.32, "Ba–N": 2.99}, "neighbours": {"Ba": "12 N (3 at 2.99, 6 at 3.03 and 3 at 3.07 Å) [BaN₁₂ anticuboctahedron]", "Y": "6 N (3 at 2.32 and 3 at 2.34 Å) [YN₆ octahedron]", "Si1": "4 N (3 at 1.70 and 1 at 1.89 Å) [SiN₄ tetrahedron, uneven bonds]", "Si2": "4 N (1 at 1.71, 2 at 1.72 and 1 at 1.98 Å) [SiN₄ tetrahedron, uneven bonds, angles 105 to 111°]", "N1": "4 Si (1 at 1.89 and 3 at 1.98 Å)", "N2 and N3": "2 Si at 1.70 to 1.72 Å (114 to 118° apart), 1 Y at 2.32 to 2.34 Å and 2 Ba at 2.99 to 3.07 Å"}, "shortest_distances_of_other_pairs_Å": {"Si–Si": 2.89, "Y–Si": 3.49, "Ba–Si": 3.53, "Ba–Y": 3.68}, "lowest_mixture_of_other_formulas": [{"formula": "Ba2Si5N8", "space_group": "Pmn2_1", "share_of_atoms": 0.577, "formation_energy_eV_per_atom": -1.373, "structure_is_from": "the Materials Project"}, {"formula": "Y3Si6N11", "space_group": "P4bm", "share_of_atoms": 0.385, "formation_energy_eV_per_atom": -1.534, "structure_is_from": "the Materials Project"}, {"formula": "YN", "space_group": "Fm-3m", "share_of_atoms": 0.038, "formation_energy_eV_per_atom": -1.959, "structure_is_from": "the Materials Project"}], "energy_above_that_mixture_meV_per_atom": -16}, "measured": ["The measured optical gap is 4.9 eV, for creating an exciton, at an unstated temperature, by diffuse reflectance, taken here to be of the form with space group P6_3mc (assessed by ten Kate et al., Journal of Materials Chemistry C, 2017).", "Measured: density 4.634 g/cm³ (powder, from X-ray cell).", "Measured: volume 11.84 Å³/atom (diffraction)."], "structure": {"cell": {"a": 6.058, "c": 9.87}, "sites": [["Ba", "2b", "1/3", "2/3", 0], ["Y", "2b", "1/3", "2/3", 0.3733], ["Si", "2a", 0, 0, 0.4516], ["Si", "6c", 0.1742, 0.8258, 0.6832], ["N", "2a", 0, 0, 0.2605], ["N", "6c", 0.1524, 0.8476, 0.5113], ["N", "6c", 0.4874, 0.5126, 0.7355]], "relaxed_in": "r²SCAN", "before_relaxation": {"source": "a calculated one from the Materials Project", "space_group": "P6_3mc", "cell": {"a": 6.105, "c": 9.944}, "sites": [["Ba", "2b", "1/3", "2/3", 0], ["Y", "2b", "1/3", "2/3", 0.3733], ["Si", "2a", 0, 0, 0.4519], ["Si", "6c", 0.1744, 0.8256, 0.6832], ["N", "2a", 0, 0, 0.2608], ["N", "6c", 0.1526, 0.8474, 0.5112], ["N", "6c", 0.4875, 0.5125, 0.7356]]}}, "notes_on_the_results": {"notes": ["Through its 12 N, Ba shares faces with 4 Y, edges with 12 Si, and corners with 12 Ba. Through its 6 N, Y shares faces with 4 Ba, and corners with 12 Si. Through its 4 N, each Si shares edges with 3 Ba, and corners with 3 Y and 6 Si (Si–N–Si 106 to 118°).", "The relaxed crystal is itself among the listed phases, one from the Materials Project, and the Materials Project or the COD lists a sample in its space group.", "No moments survive from a start with parallel spins.", "The band gap is indirect, from M to Γ. The least direct gap lies at Γ."]}, "run_times": {"relaxation_and_ground_state": ["The learned potential PET-MAD, first guess at the structure, which DFT may not use (26 atoms): 15 s on 4 vCPUs (AMD EPYC).", "r²SCAN single point, 2 runs (26 atoms): 12 s (144 k-points) and 18 s (48 k-points, spin-polarised) on 4 vCPUs.", "r²SCAN relaxation (26 atoms, 48 k-points, 5 steps): 23 s on 4 vCPUs (Intel Xeon).", "r²SCAN single point with band energies (26 atoms, 48 k-points, bands at 48 k-points): 12 s on 16 vCPUs (AMD EPYC).", "r²SCAN single point with band energies (26 atoms, 48 k-points, bands at 18 k-points): 17 s on 4 vCPUs (AMD EPYC).", "Together these used 8.9 vCPU-minutes."]}}